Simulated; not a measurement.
{"formula": "Tl3PdF6", "space_group": "I4/m", "property": "effective masses", "method": {"name": "r²SCAN without spin–orbit coupling or phonons, as the bare bands' conductivity masses, averaged over each edge's carriers at 300 K", "program": "The DFT code and BoltzTraP2 26.3.1"}, "notes": ["A carrier's mass is the harmonic mean over directions.", "The distance to the next band is the least at one k-point, among the states within 0.1 eV of the edge.", "The masses are averaged over magnetic domains.", "Spin–orbit coupling on its heavy atoms can change the masses markedly.", "The moments are held in their order, which a real crystal may have lost at 300 K. Another order, even of nearly the same energy, can halve or double a heavy mass.", "The remaining notes are on the crystal's structure and ground state.", "r²SCAN can choose the wrong magnetic order, or give one to a crystal that really has none."], "caution": "Some of these results are doubtful; see the notes after them.", "values": {"electron_mass_mₑ": 4.5, "electron_masses_by_direction_mₑ": {"in the ab plane": 3.2, "along c": 25}, "electron_density_of_states_mass_mₑ": 6.8, "effective_density_of_conduction_states_at_300_K_per_cm3": 4.5e+20, "distance_to_the_next_conduction_band_of_its_spin_eV": 0.35, "hole_mass_mₑ": 1.0, "hole_masses_by_direction_mₑ": {"in the ab plane": 2.2, "along c": 0.49}, "hole_density_of_states_mass_mₑ": 1.3, "effective_density_of_valence_states_at_300_K_per_cm3": 3.6e+19, "distance_to_the_next_valence_band_of_its_spin_eV": 1.23}, "structure": {"cell": {"a": 6.2, "c": 9.577}, "sites": [["Tl", "2a", 0, 0, 0], ["Tl", "4d", 0, 0.5, 0.25], ["Pd", "2b", 0, 0, 0.5], ["F", "4e", 0, 0, 0.2707], ["F", "8h", 0.211, 0.3685, 0]], "relaxed_in": "r²SCAN", "starting_structure": "a calculated one from the Open Quantum Materials Database"}, "ground_state": {"method": "r²SCAN", "program": "dft", "energy_above_hull_meV_per_atom": 57, "magnetic_order": "antiferromagnetic"}, "notes_on_the_results": {"notes": ["The gap of these bands, 0.69 eV, is well under HSE06's, 1.98, so their edges may be other states than the real ones, or have other shapes.", "The magnetic cell is twice as large as the crystal's primitive cell. That folds the bands, so the next band can be the same one, brought from another wavevector.", "The remaining notes are on the crystal's structure and ground state.", "Without a U, the gap in r²SCAN of a compound with moments on an open d shell can be several times too narrow."], "on_the_method": {"known_error": "We have no test on magnets or on bands as narrow as its electrons', whose masses depend strongly on the functional, and whose real carriers often hop as small polarons."}}, "run_times": {"this_property": ["r²SCAN single point with band energies, 6 runs (20 atoms, 108 k-points, spin-polarised): from 23 s (bands at 1 k-point) to 89 s (bands at 320 k-points) on 16 vCPUs (Intel Xeon), summing to 5.9 min.", "BoltzTraP2, band interpolation and Boltzmann transport (20 atoms, 6 bands, 619 irreducible k-points): 6 s on 4 vCPUs (AMD EPYC).", "Together these used 94 vCPU-minutes."]}}